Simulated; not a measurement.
{"formula": "Ba2AlSn3", "space_group": "Cm", "property": "relaxed structure and formation energy", "method": {"name": "r²SCAN", "program": "dft", "known_error": "On alloys and other crystals with few anions or none in our tests, it missed measured formation enthalpies by 0.05 eV per atom and volumes by 1.5% on average. Its competing phases and elements may have used any of our builds. Put on one zero, their energies agreed within 0.13 meV per atom in nine of ten, but about one magnetic run in fifty ended in another state."}, "notes": ["A learned potential took the relaxation's first steps, and DFT finished it. No distortion of lower symmetry was looked for, except any that an order of spins or orbitals brings, so the crystal may be unstable against one.", "The values with spin–orbit coupling rest on a further run, with no atom moved. All the others leave it out.", "The hull is built from a list of measured and predicted phases of these elements, in the same method. Most of those were relaxed by a learned potential and then loosely by DFT, which in a few left the potential's cell as it was.", "The states at the Fermi level are averaged over about 0.1 eV.", "A label such as Ba1 counts that element's sites, in the structure's order.", "The formation energy is relative to bcc Ba, fcc Al and grey Sn.", "Our list of phases has no other structure of this formula, so none was compared.", "r²SCAN puts grey tin, the reference for Sn, about 0.1 eV per atom too far below white tin, the metal (against the real difference in Mehl et al., arXiv:2010.07168). So a metal's formation energy can be about 0.1 eV too high for each Sn atom, as our fit to measured intermetallics also finds, with a wide scatter. That changes its energy above the hull only where elemental Sn is a competing phase."], "values": {"formation_energy_eV_per_atom": -0.603, "energy_above_hull_meV_per_atom": 37, "cohesive_energy_eV_per_atom": 3.51, "band_gap_eV": 0.0, "states_at_fermi_level_per_eV_per_atom": 0.44, "unenhanced_sommerfeld_coefficient_mJ_per_K2_per_mol_of_atoms": 1.03, "density_g_per_cm3": 5.29, "volume_Å3_per_atom": 34.43, "magnetic_order": "none", "formation_energy_with_spin_orbit_eV_per_atom": -0.605, "band_gap_with_spin_orbit_eV": 0.0, "states_at_fermi_level_with_spin_orbit_per_eV_per_atom": 0.44, "dimensions_of_bonding": 3, "is_polar": true, "nearest_neighbours_Å": {"Al–Sn": 2.75, "Sn–Sn": 2.91, "Ba–Sn": 3.48}, "neighbours": {"Ba1": "5 Sn (2 at 3.48, 2 at 3.51 and 1 at 3.57 Å) and 1 Al at 3.50 Å [2 more Sn at 4.09 Å]", "Ba2": "9 Sn at 3.53 to 4.19 Å and 2 Al at 3.58 Å [1 more Al at 4.13 Å]", "Al": "3 Sn at 2.75 Å and 3 Ba (1 at 3.50 and 2 at 3.58 Å)", "Sn1": "1 Al at 2.75 Å, 2 Sn at 2.91 Å and 3 Ba (2 at 3.51 and 1 at 3.57 Å) [3 more Ba at 4.17 to 4.23 Å]", "Sn2": "3 Sn (2 at 2.91 and 1 at 2.93 Å) and 3 Ba (2 at 3.48 and 1 at 3.53 Å) [3 more Ba at 4.19 to 4.24 Å]", "Sn3": "2 Al at 2.75 Å, 1 Sn at 2.93 Å and 6 Ba at 3.57 to 4.09 Å"}, "lowest_mixture_of_other_formulas": [{"formula": "Ba3Al2Sn4", "space_group": "C2/m", "share_of_atoms": 0.75, "formation_energy_eV_per_atom": -0.622, "structure_is_from": "OQMD"}, {"formula": "BaSn2", "space_group": "P-3m1", "share_of_atoms": 0.25, "formation_energy_eV_per_atom": -0.696, "structure_is_from": "the Materials Project"}], "energy_above_that_mixture_meV_per_atom": 37}, "structure": {"cell": {"a": 13.6, "b": 4.664, "c": 8.09, "beta": 126.39}, "sites": [["Ba", "2a", 0, 0, 0], ["Ba", "2a", 0.4943, 0, 0.5012], ["Al", "2a", 0.2094, 0, 0.8815], ["Sn", "2a", 0.2876, 0, 0.6367], ["Sn", "2a", 0.6994, 0, 0.3698], ["Sn", "2a", 0.7792, 0, 0.1043]], "relaxed_in": "r²SCAN", "before_relaxation": {"source": "a calculated one from the Alexandria database", "space_group": "Cm", "cell": {"a": 13.564, "b": 4.705, "c": 8.166, "beta": 126.84}, "sites": [["Ba", "2a", 0, 0, 0], ["Ba", "2a", 0.4935, 0, 0.5015], ["Al", "2a", 0.2056, 0, 0.8785], ["Sn", "2a", 0.2869, 0, 0.6384], ["Sn", "2a", 0.6994, 0, 0.3703], ["Sn", "2a", 0.7791, 0, 0.1033]]}}, "notes_on_the_results": {"notes": ["No moments survive from a start with parallel spins. The first, coarse run had moments, which died in the relaxation."]}, "run_times": {"relaxation_and_ground_state": ["The learned potential PET-MAD, first guess at the structure, which DFT may not use (6 atoms): 17 s on 4 vCPUs (AMD EPYC).", "r²SCAN single point, 4 runs (6 atoms): from 14 s (192 k-points, light settings) to 31 s (432 k-points) on 4 vCPUs (AMD EPYC), summing to 83 s.", "r²SCAN relaxation, 2 runs (6 atoms, 192 k-points, spin-polarised, 5 steps): 21 to 36 s each on 16 vCPUs.", "r²SCAN single point with band energies (6 atoms, 240 k-points, bands at 315 k-points): 14 s on 16 vCPUs (AMD EPYC).", "r²SCAN single point with density of states (6 atoms, 108 k-points, 864-point k-mesh for the density of states): 15 s on 16 vCPUs (AMD EPYC).", "r²SCAN+SOC single point with density of states (6 atoms, 108 k-points, 864-point k-mesh for the density of states): 32 s on 16 vCPUs (AMD EPYC).", "Together these used 38 vCPU-minutes."]}}